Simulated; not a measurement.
{"formula": "Y2MoCoSi2C", "space_group": "Cm", "property": "orbital make-up of the electronic states", "method": {"name": "r²SCAN, with Löwdin's projections of the states", "program": "our DFT code", "known_error": "In our tests on 61 crystals, our DFT code and VASP agreed within 0.05 eV on a centre and 1 point on a share nine times in ten, but another choice of orbitals often changes a share by 10 to 60% of itself, and typically moves a centre by 0.1 eV, or by 0.3 for an early metal's d and 0.7 for a metal's p."}, "notes": ["Our DFT code projects the states on free atoms' orbitals, made orthogonal by Löwdin's method, and our own script averages over energy, so counts and shares are approximate.", "A shell's centre is the mean energy of the middle 80% of its filled states, over all its element's atoms, and its marks are the means around their 10% and 90% points. Its count includes its share of the bonds, so a formally empty shell has one too.", "Energies are from the Fermi level, and states are counted down to −12 eV, or −17 for Y 4d, Mo 4d, Si 3p and C 2p. A shell may have gaps between its marks, so its centre is a mean and needn't be a level. Weight in a distant band can pull a mark far out, and the centre too.", "Densities of states are of both spins, and are converged to about 5%, except beside narrow peaks and in dips. Those at the Fermi level are averaged over about 0.1 eV, so beside a steep edge they take in its tail.", "The rest of the states lies in shells that aren't named, such as most elements' outer s, or in no orbital, as between the atoms. Most metals' empty p shells aren't projected on, so their neighbours' counts and shares take in part of that weight.", "The d shell of Y is wide enough to take in part of the neighbours' states, so its weight in the filled states and at the Fermi level can be too high.", "The remaining notes are on the crystal's structure and ground state.", "r²SCAN puts the magnetic metals Cr, Fe and Co too low in energy beside many of their compounds, so one that has been made can seem unstable, most of all where that element is among its competing phases."], "structure": {"cell": {"a": 10.901, "b": 3.885, "c": 6.957, "beta": 128.23}, "sites": [["Y", "2a", 0, 0, 0], ["Y", "2a", 0.1341, 0, 0.5953], ["Mo", "2a", 0.3693, 0, 0.2102], ["Co", "2a", 0.7706, 0, 0.3874], ["Si", "2a", 0.4049, 0, 0.596], ["Si", "2a", 0.7017, 0, 0.9848], ["C", "2a", 0.5762, 0, 0.3048]], "relaxed_in": "r²SCAN", "starting_structure": "a calculated one from the Open Quantum Materials Database"}, "values": {"filled_shells": {"Y 4d": {"electrons_per_atom": 2.1, "centre_eV": null, "lower_mark_eV": null, "upper_mark_eV": -0.4}, "Mo 4d": {"electrons_per_atom": 5.4, "centre_eV": -2.87, "lower_mark_eV": -6.0, "upper_mark_eV": -0.7}, "Co 3d": {"electrons_per_atom": 7.9, "centre_eV": -2.15, "lower_mark_eV": -4.1, "upper_mark_eV": -0.8}, "Si 3p": {"electrons_per_atom": 3.0, "centre_eV": -3.25, "lower_mark_eV": -5.6, "upper_mark_eV": -1.4}, "C 2p": {"electrons_per_atom": 3.2, "centre_eV": -3.88, "lower_mark_eV": -5.0, "upper_mark_eV": -1.9}}, "states_at_the_fermi_level_per_eV_per_atom": 0.62, "mean_states_per_eV_per_atom_in_ranges_from_the_fermi_level": {"−1.5 to 0 eV": 0.6, "−0.3 to 0 eV": 0.5, "0 to 0.3 eV": 0.55, "0 to 1.5 eV": 0.53}, "shares_at_the_fermi_level_percent": {"Y 4d": 33, "Mo 4d": 25, "Co 3d": 21, "Si 3p": 9, "C 2p": 4, "the rest": 8}, "states_at_the_fermi_level_per_eV_per_atom_of_its_element": {"Y 4d": 0.71, "Mo 4d": 1.07, "Co 3d": 0.92, "Si 3p": 0.2, "C 2p": 0.18}}, "ground_state": {"method": "r²SCAN", "program": "our DFT code", "energy_above_hull_meV_per_atom": 52, "magnetic_order": "none"}, "notes_on_the_results": {"notes": ["Part of Y 4d lies far down, among the s bands, which pull its lower mark down to −8.2 eV, and can pull its centre too, which comes out at −2.86 eV, so neither is given as a value.", "Within 1.5 eV of the Fermi level the density of states, per eV and atom and averaged over about 0.1 eV, is highest (1.10) at −1.20 eV. It stays above half of that from −2.93 to −0.93 eV, which reaches beyond those 1.5 eV. Within 1.5 eV of the Fermi level it is lowest (0.33) at −0.70 eV."]}, "run_times": {"this_property": ["Our DFT code, r²SCAN single point with density of states (7 atoms, 11×11×11 k-mesh, 19×19×19 k-mesh for the density of states): 1.7 min on 16 vCPUs (AMD EPYC)."]}}